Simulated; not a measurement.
{"formula": "ScCu6Zn6", "space_group": "Immm", "property": "plasma frequency and Fermi velocity", "method": {"name": "r²SCAN", "program": "The DFT code and BoltzTraP2 26.3.1", "known_error": "In our tests on 28 metals, its plasma frequencies missed the measured ones by 13% in the median and were mostly too high, most of all in the magnets Fe and FeSn, at 1.7 and 2.6 times the measured."}, "notes": ["BoltzTraP2 interpolated the bands from 4508 irreducible k-points. The sums over the Fermi surface are at 300 K, without spin–orbit coupling. The plasma frequency is Drude's, unscreened. All electrons are taken to have one mean free path λ, which isn't calculated. Correlations that make electrons heavier are left out."], "values": {"plasma_frequency_eV": 4.8, "rms_fermi_velocity_1e5_m_per_s": 5.13, "resistivity_times_mean_free_path_1e-16_ohm_m2": 12.2, "lowest_plasma_frequency_eV": 4.49, "highest_plasma_frequency_eV": 4.98, "resistivity_times_mean_free_path_along_best_axis_1e-16_ohm_m2": 11.6, "resistivity_times_mean_free_path_along_worst_axis_1e-16_ohm_m2": 13.5}, "structure": {"cell": {"a": 4.86, "b": 8.422, "c": 8.568}, "sites": [["Sc", "2a", 0, 0, 0], ["Cu", "4h", 0, 0.2763, 0.5], ["Cu", "8k", 0.25, 0.25, 0.25], ["Zn", "4g", 0, 0.3436, 0], ["Zn", "4i", 0, 0, 0.3483], ["Zn", "4j", 0.5, 0, 0.1986]], "relaxed_in": "r²SCAN", "starting_structure": "a calculated one from the Alexandria database"}, "ground_state": {"method": "r²SCAN", "program": "dft", "energy_above_hull_meV_per_atom": 12, "magnetic_order": "none"}, "notes_on_the_results": {"notes": ["The plasma frequency is 4.98 eV along a, 4.92 along b and 4.49 along c, with a root mean square of 4.80. On their own k-mesh, these sums have 0.45 states per eV and atom at the Fermi level.", "The resistivity times λ is 11.6 × 10⁻¹⁶ Ω m² along a, 11.6 along b and 13.5 along c, with a harmonic mean of 12.2."]}, "run_times": {"this_property": ["r²SCAN single point with band energies, 14 runs (13 atoms, 256 k-points): from 11 s (bands at 89 k-points) to 37 s (bands at 901 k-points) on 16 vCPUs (AMD EPYC), summing to 6.3 min.", "BoltzTraP2, band interpolation and Boltzmann transport, 4 runs (13 atoms, 8 bands): from 6 s (89 irreducible k-points) to 18 s (1,408 irreducible k-points) on 4 vCPUs (AMD EPYC), summing to 45 s.", "BoltzTraP2, band interpolation and Boltzmann transport (13 atoms, 8 bands, 4,508 irreducible k-points): 64 s on 32 vCPUs (Intel Xeon).", "Together these used 2.3 vCPU-hours."]}}